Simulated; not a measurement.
{"formula": "Pd2AgAu", "space_group": "I4/mmm", "property": "relaxed structure and formation energy", "method": {"name": "r²SCAN", "program": "dft", "known_error": "On alloys and other crystals with few anions or none in our tests, it missed measured formation enthalpies by 0.05 eV per atom and volumes by 1.5% on average. Its competing phases and elements may have used any of our builds. Put on one zero, their energies agreed within 0.13 meV per atom in nine of ten, but about one magnetic run in fifty ended in another state."}, "notes": ["A learned potential took the relaxation's first steps, and DFT finished it. No distortion of lower symmetry was looked for, except any that an order of spins or orbitals brings, so the crystal may be unstable against one.", "The values with spin–orbit coupling rest on a further run, with no atom moved. All the others leave it out.", "The hull is built from a list of measured and predicted phases of these elements, in the same method. Most of those were relaxed by a learned potential and then loosely by DFT, which in a few left the potential's cell as it was.", "In our tests the cohesive energies of 22 transition metals missed by 0.4 eV per atom on average, and a compound carries its elements' errors in proportion.", "The states at the Fermi level are averaged over about 0.1 eV.", "The formation energy is relative to fcc Pd (ferromagnetic in r²SCAN, unlike the real metal; the moments lower that metal by about 10 meV per Pd atom), fcc Ag and fcc Au."], "structure": {"cell": {"a": 4.018, "c": 7.964}, "sites": [["Pd", "4d", 0, 0.5, 0.25], ["Ag", "2a", 0, 0, 0], ["Au", "2b", 0, 0, 0.5]], "relaxed_in": "r²SCAN", "before_relaxation": {"source": "a calculated one from the Alexandria database", "space_group": "I4/mmm", "cell": {"a": 4.05, "c": 8.08}, "sites": [["Pd", "4d", 0, 0.5, 0.25], ["Ag", "2a", 0, 0, 0], ["Au", "2b", 0, 0, 0.5]]}}, "values": {"formation_energy_eV_per_atom": -0.093, "energy_above_hull_meV_per_atom": 11, "cohesive_energy_eV_per_atom": 3.72, "band_gap_eV": 0.0, "states_at_fermi_level_per_eV_per_atom": 0.43, "unenhanced_sommerfeld_coefficient_mJ_per_K2_per_mol_of_atoms": 1.02, "density_g_per_cm3": 13.37, "volume_Å3_per_atom": 16.07, "magnetic_order": "none", "formation_energy_with_spin_orbit_eV_per_atom": -0.097, "band_gap_with_spin_orbit_eV": 0.0, "states_at_fermi_level_with_spin_orbit_per_eV_per_atom": 0.45, "dimensions_of_bonding": 3, "is_polar": false, "nearest_neighbours_Å": {"Pd–Ag": 2.83, "Pd–Au": 2.83}, "neighbours": {"Pd": "4 Ag at 2.83 Å, 4 Au at 2.83 Å and 4 Pd at 2.84 Å [cuboctahedron]", "Ag": "8 Pd at 2.83 Å and 4 Au at 2.84 Å [cuboctahedron]", "Au": "8 Pd at 2.83 Å and 4 Ag at 2.84 Å [cuboctahedron]"}, "lowest_mixture_of_other_formulas": [{"formula": "Pd5Ag2Au4", "space_group": "P-1", "share_of_atoms": 0.611, "formation_energy_eV_per_atom": -0.114, "structure_is_from": "Alexandria"}, {"formula": "Pd6Ag5Au", "space_group": "C2/m", "share_of_atoms": 0.333, "formation_energy_eV_per_atom": -0.084, "structure_is_from": "OQMD"}, {"formula": "Pd", "share_of_atoms": 0.056}], "energy_above_that_mixture_meV_per_atom": 5}, "notes_on_the_results": {"notes": ["The crystal lies 11 meV per atom above another structure of this formula, one built by analogy with a form of LiPd₂Au, in space group Imma. That structure has a formation energy of −0.104 eV per atom and 16.1 Å³ per atom, and is listed with 8 atoms in its primitive cell. On its own mesh of k-points, that structure's gap is zero in r²SCAN.", "The relaxed crystal is itself among the listed phases, one from Alexandria.", "No lower state came from starting with parallel spins."]}, "run_times": {"relaxation_and_ground_state": ["The learned potential PET-MAD, first guess at the structure, which DFT may not use (4 atoms): 12 s on 4 vCPUs (AMD EPYC).", "r²SCAN single point, 4 runs (4 atoms): from 6 s (576 k-points, light settings) to 10 s (576 k-points, spin-polarised, light settings) on 4 vCPUs (AMD EPYC), summing to 32 s.", "r²SCAN relaxation (4 atoms, 600 k-points, 5 steps): 9 s on 4 vCPUs (AMD EPYC).", "r²SCAN relaxation (4 atoms, 3,456 k-points, 6 steps): 15 s on 16 vCPUs (AMD EPYC).", "r²SCAN single point with band energies (4 atoms, 800 k-points, bands at 301 k-points): 16 s on 4 vCPUs (Intel Xeon).", "r²SCAN single point with density of states (4 atoms, 2,000 k-points): 17 s on 4 vCPUs (AMD EPYC).", "r²SCAN+SOC single point with density of states (4 atoms, 2,000 k-points): 16 s on 16 vCPUs (AMD EPYC).", "Together these used 14 vCPU-minutes."]}}